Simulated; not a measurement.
{"formula": "Rb2NbCl5F", "space_group": "I4mm", "property": "orbital make-up of the electronic states", "method": {"name": "r²SCAN+rVV10, with Löwdin's projections of the states", "program": "our DFT code", "known_error": "In our tests on 61 crystals, our DFT code and VASP agreed within 0.05 eV on a centre and 1 point on a share nine times in ten, but another choice of orbitals often changes a share by 10 to 60% of itself, and typically moves a centre by 0.1 eV, or by 0.3 for an early metal's d and 0.7 for a metal's p."}, "notes": ["Our DFT code projects the states on free atoms' orbitals, made orthogonal by Löwdin's method, and our own script averages over energy, so counts and shares are approximate.", "A shell's centre is the mean energy of the middle 80% of its filled states, over all its element's atoms, and its marks are the means around their 10% and 90% points. Its count includes its share of the bonds, so a formally empty shell has one too.", "What a shell has below the lowest energy that is counted, as in the 2s bands of N, O and F, is left out, so its count can be short.", "Energies are from the valence-band top, and states are counted down to −12 eV, or −17 for Rb 4p. A shell may have gaps between its marks, so its centre is a mean and needn't be a level. Weight in a distant band can pull a mark far out, and the centre too.", "The shares of the highest filled and the lowest empty state are means over any states that are degenerate with them. Those within 0.3 eV can differ, since a flatter band nearby can outweigh that state.", "The rest of the states lies in shells that aren't named, such as most elements' outer s, or in no orbital, as between the atoms. Most metals' empty p shells aren't projected on, so their neighbours' counts and shares take in part of that weight.", "These states are calculated without spin–orbit coupling, which would split Rb 4p.", "The remaining notes are on the crystal's structure and ground state.", "Without a U, the gap in r²SCAN+rVV10 of a compound with moments on an open d shell can be several times too narrow.", "r²SCAN+rVV10 can choose the wrong magnetic order, or give one to a crystal that really has none."], "values": {"filled_shells": {"Rb 4p": {"electrons_per_atom": 6.0, "centre_eV": -10.8, "lower_mark_eV": -10.8, "upper_mark_eV": -10.7}, "Nb 4d": {"electrons_per_atom": 3.0, "centre_eV": -4.13, "lower_mark_eV": -6.5, "upper_mark_eV": 0.0}, "Cl 3p": {"electrons_per_atom": 5.5, "centre_eV": -3.65, "lower_mark_eV": -5.0, "upper_mark_eV": -2.6}, "F 2p": {"electrons_per_atom": 5.5, "centre_eV": -6.25, "lower_mark_eV": -6.9, "upper_mark_eV": -4.5}}, "shares_within_0.3_eV_of_the_valence_band_top_percent": {"Nb 4d": 69, "Cl 3p": 26, "the rest": 4}, "shares_within_0.3_eV_of_the_conduction_band_bottom_percent": {"Nb 4d": 73, "Cl 3p": 15, "F 2p": 7, "the rest": 5}, "shares_of_the_highest_filled_state_percent": {"Nb 4d": 68, "Cl 3p": 29, "the rest": 3}, "shares_of_the_lowest_empty_state_percent": {"Nb 4d": 74, "Cl 3p": 12, "F 2p": 7, "the rest": 7}}, "structure": {"cell": {"a": 7.217, "c": 9.234}, "sites": [["Rb", "4b", 0, 0.5, 0], ["Nb", "2a", 0, 0, 0.2509], ["Cl", "2a", 0, 0, 0.9931], ["Cl", "8c", 0.2401, 0.2401, 0.2498], ["F", "2a", 0, 0, 0.4561]], "relaxed_in": "r²SCAN+rVV10", "starting_structure": "a calculated one from the Alexandria database"}, "ground_state": {"method": "r²SCAN+rVV10", "program": "our DFT code", "energy_above_hull_meV_per_atom": 7, "magnetic_order": "antiferromagnetic"}, "notes_on_the_results": {"notes": ["The highest energy at which Rb 4p holds most of the states is −10.70 eV, and the next band begins 3.70 eV above that."]}, "run_times": {"this_property": ["Our DFT code, r²SCAN+rVV10 single point with density of states (18 atoms, 75 k-points, 384-point k-mesh for the density of states, spin-polarised): 1.8 min on 16 vCPUs (Intel Xeon)."]}}